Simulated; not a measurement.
{"formula": "La3CuGeSe7", "space_group": "P6_3", "property": "point defect", "of": {"defect": "Cu vacancy"}, "method": {"name": "r²SCAN+rVV10 supercell at one k-point, searched from several starting structures in PBEsol, corrected for its size, and set against HSE06's band edges", "program": "VASP 6.6.1, with our DFT code for the band edges and the permittivity, and pydefect 0.10.1 for the correction", "known_error": "This sort of defect wasn't checked systematically, but donors' levels deeper than 0.1 eV were 0.4 eV from measured ones on average, and anion vacancies' 0.6 eV, and localised holes were up to 0.8 eV too deep; formation energies were 0.5 eV off for Schottky and Frenkel pairs, nearly all in halides, and a like calculation of neutral oxygen vacancies was 0.8 eV off."}, "notes": ["Charges from +1 to −1 were calculated, in a supercell of 48 atoms whose images lie 10.7 Å apart. There, at one mean-value k-point, away from Γ, VASP relaxed eight defect structures with PBEsol, and then, with r²SCAN+rVV10, the best at each charge that the defect held. A relaxation stops, often at its first step in the second functional, once it is predicted to gain under 4 meV more in the first or 8 meV in the second, and that gain is counted. One that runs out of steps may have up to 50 meV left. The size correction (after Kumagai and Oba) uses a static permittivity of 15.0 to 16.9 by axis.", "The remaining notes are on the crystal's structure and ground state.", "r²SCAN+rVV10 puts Cu's and Ag's filled d levels too high, so such a compound's gap is typically 0.6 to 1.1 eV too narrow, and can close."], "caution": "Some of these results are doubtful; see the notes after them.", "structure": {"cell": {"a": 10.718, "c": 6.154}, "sites": [["La", "6c", 0.1306, 0.3562, 0], ["Cu", "2a", 0, 0, 0.0274], ["Ge", "2b", "1/3", "2/3", 0.4147], ["Se", "2b", "1/3", "2/3", 0.7924], ["Se", "6c", 0.0926, 0.2524, 0.5165], ["Se", "6c", 0.1006, 0.5797, 0.2644]], "relaxed_in": "r²SCAN+rVV10", "starting_structure": "a measured one from the Crystallography Open Database"}, "values": {"host_band_gap_eV": 2.15, "stable_charges": [0, -1], "further_charges_may_be_stable": true, "transition_levels": [{"charges": "0/-1", "above_valence_band_eV": 0.21, "below_conduction_band_eV": 1.94}], "formation_energy_with_fermi_level_at_valence_band_top_eV": {"+1": 1.03, "0": 0.84, "-1": 1.05}, "formation_energy_with_fermi_level_in_mid_gap_eV": -0.02, "growth_for_these_energies": {"favours_the_defect": "most", "chemical_potentials_from_elements_at_0_K_eV": {"Cu": -0.74}, "in_equilibrium_with": ["solid La₆Ge₃Se₁₄ (structure by analogy)", "solid GeSe₂ from the Materials Project", "solid LaSe₂ from the Materials Project"]}, "opposite_growth": {"chemical_potentials_from_elements_at_0_K_eV": {"Cu": 0.0}, "in_equilibrium_with": ["elemental Cu"], "adds_to_formation_energy_eV": 0.74}, "unpaired_electrons": {"0": 1, "-1": 0}}, "ground_state": {"method": "r²SCAN+rVV10", "program": "our DFT code", "energy_above_hull_meV_per_atom": 0, "magnetic_order": "none"}, "notes_on_the_results": {"notes": ["Aligned by the mean electrostatic potential, HSE06's valence-band top lies 0.34 eV below r²SCAN+rVV10's, and its conduction-band bottom 0.27 eV above r²SCAN+rVV10's, whose gap is 1.54 eV with the supercell's settings. Unless it is said below, a deep level stays put while those edges move, so its depth changes by that edge's shift.", "At the level (0/−1) the hole is localised on a single Se (one with 4 La neighbours), though it is at the point of spreading. Its energy is taken from the orbital that it empties, in the distorted cell with that orbital filled, since r²SCAN would spread it out, and moves with the valence-band top from r²SCAN to HSE06. In our tests holes that spread this far over their neighbours came out 0.2 to 0.3 eV too deep in a cell of the usual size. So this acceptor may really be shallow. It isn't known whether the defect can turn positive, since no starting structure put a second hole into the first one's distortion.", "At a charge of −1, its 3 nearest Se (at first 2.37 Å away) move about 0.05 Å outwards. At a charge of 0 the defect has the localised hole. 31% of its orbital is on one Se, with 24% in all on three more Se nearby. The first Se's 4 bonds to La, of 2.94 to 3.27 Å, lengthen by between 0.03 and 0.11 Å.", "At a charge of +1 it or the atoms near it can rearrange, but the best such structure that was found misses being stable by 0.19 eV where it comes nearest: its 3 nearest Se (at first 2.37 Å away) move by up to 0.3 Å outwards and 0.8 Å inwards, and two Se have formed a bond of 2.42 Å.", "The following capture's numbers are only for information, and aren't settled, since the carrier is loosely trapped, and in GaN such a one's emission came out 0.8 eV too low. At a charge of 0 the defect can capture an electron from the conduction-band bottom, which frees 1.94 eV. The atoms then move, by 2.4 amu^½ Å in mass-weighted distance, and give 0.24 eV to phonons, so the emission peaks at 1.70 eV. Of that relaxation, 0.11 eV is the correction for the cell's size, mostly for the ions' polarisation beyond it. The motion and its forces are only those within the cell. By the forces that set off that motion, the phonons' mean energy is 17 meV, and so the Huang–Rhys factor is 14. That makes the band 0.15 eV wide at half its height in the cold, and 0.27 eV at 300 K. The two states' parabolas cross 3.0 eV up, which is the classical barrier to capture without light. Any error in HSE06's gap passes into these energies.", "Much of the conduction-band bottom lies on La, whose 4f levels r²SCAN+rVV10 misplaces, so the defect's levels are less sure than usual.", "With the Fermi level less than 1.09 eV below the conduction-band bottom its energy is below zero, so it would form until it had pushed the Fermi level back."]}, "run_times": {"this_property": ["Our DFT code, r²SCAN single point (24 atoms, 36 k-points): 44 s on 4 vCPUs (AMD EPYC).", "Our DFT code, r²SCAN single point (24 atoms, 96 k-points): 24 s on 16 vCPUs (AMD EPYC).", "Our DFT code, r²SCAN single point with band energies, 2 runs (24 atoms, 36 k-points): 26 s (bands at 18 k-points) and 40 s (bands at 38 k-points) on 16 vCPUs (AMD EPYC).", "Our DFT code, HSE06 single point with band energies (24 atoms, 36 k-points, bands at 4 k-points): 9.7 min on 32 vCPUs (AMD EPYC).", "Our DFT code, r²SCAN single point with band energies (24 atoms, 45 k-points, bands at 4 k-points): 46 s on 4 vCPUs (AMD EPYC).", "Our DFT code, r²SCAN DFPT Γ-point phonons, permittivity and Born charges with their ground state (24 atoms, 45 k-points, further k-points of its own for the field's response): 3.2 min on 16 vCPUs (AMD EPYC).", "pydefect, finite-size charge corrections, 14 runs: 2 to 3 s each on 4 vCPUs, summing to 32 s.", "Its runs, timed or not, include those on the perfect crystal, and any on an element, but not those behind its hull of competing phases."]}}